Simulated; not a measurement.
{"formula": "Ba4Ir3O10", "space_group": "P2_1/c", "property": "plasma frequency and Fermi velocity", "method": {"name": "r²SCAN", "program": "The DFT code and BoltzTraP2 26.3.1", "known_error": "In our tests on 28 metals, its plasma frequencies missed the measured ones by 13% in the median and were mostly too high, most of all in the magnets Fe and FeSn, at 1.7 and 2.6 times the measured."}, "notes": ["BoltzTraP2 interpolated the bands from 918 irreducible k-points. The sums over the Fermi surface are at 300 K, without spin–orbit coupling. The plasma frequency is Drude's, unscreened. All electrons are taken to have one mean free path λ, which isn't calculated. Correlations that make electrons heavier are left out.", "These are the figures of the magnetic order that is given, and can change much with that order.", "The remaining notes are on the crystal's structure and ground state.", "Without a U, r²SCAN can turn an insulating oxide or halide with moments into a metal.", "r²SCAN can give a metal moments that are too large, or that the real one lacks, and can choose the wrong order."], "caution": "Some of these results are doubtful; see the notes after them.", "values": {"plasma_frequency_eV": 0.57, "rms_fermi_velocity_1e5_m_per_s": 0.91, "resistivity_times_mean_free_path_1e-16_ohm_m2": 154, "lowest_plasma_frequency_eV": 0.35, "highest_plasma_frequency_eV": 0.66, "resistivity_times_mean_free_path_along_best_axis_1e-16_ohm_m2": 121, "resistivity_times_mean_free_path_along_worst_axis_1e-16_ohm_m2": 327, "spin_polarisation_of_current_percent": -100}, "structure": {"cell": {"a": 7.274, "b": 13.117, "c": 5.786, "beta": 112.56}, "sites": [["Ba", "4e", 0.0833, 0.1374, 0.5354], ["Ba", "4e", 0.4843, 0.1103, 0.2381], ["Ir", "2a", 0, 0, 0], ["Ir", "4e", 0.2412, 0.6499, 0.6332], ["O", "4e", 0.0741, 0.151, 0.0224], ["O", "4e", 0.2224, 0.5256, 0.8393], ["O", "4e", 0.2114, 0.5416, 0.3662], ["O", "4e", 0.2367, 0.7273, 0.9318], ["O", "4e", 0.4695, 0.1491, 0.7296]], "relaxed_in": "r²SCAN", "starting_structure": "a measured one from the Crystallography Open Database"}, "ground_state": {"method": "r²SCAN", "program": "dft", "energy_above_hull_meV_per_atom": 0, "magnetic_order": "ferromagnetic", "kind_of_order_is_decided_in_this_method": false}, "notes_on_the_results": {"notes": ["The plasma frequency is 0.66 eV along b, 0.64 at 7° from c and 0.35 at 7° from the normal to the bc plane, with a root mean square of 0.57.", "The resistivity times λ is 121 × 10⁻¹⁶ Ω m² along b, 123 at 9° from c and 327 at 9° from the normal to the bc plane, with a harmonic mean of 154.", "The mean plasma frequency is 0.03 eV for the majority spin and 0.56 eV for the minority spin, which add in squares. In these sums the two spins have 0.00 and 0.22 states per eV and atom. With one relaxation time, the current's spin polarisation is 100%, in favour of the minority spin.", "In this method it has few carriers, whose number rests on a slight overlap of the bands, so these figures are only rough.", "The remaining notes are on the crystal's structure and ground state.", "The magnetic order is undecided, since the lowest states are too close to rank with confidence.", "Spin–orbit coupling takes the ground state's density of states at the Fermi level from 0.24 to 0.36 per eV per atom.", "Spin–orbit coupling takes the ground state's largest spin moment from 0.21 to 0.08 μB."]}, "run_times": {"this_property": ["r²SCAN single point with band energies, 9 runs (34 atoms, 192 k-points, spin-polarised): from 4.0 min (bands at 320 k-points) to 9.9 min (bands at 306 k-points) on 16 vCPUs, summing to 64 min.", "BoltzTraP2, band interpolation and Boltzmann transport, 4 runs (34 atoms, 16 bands): from 3 s (54 irreducible k-points) to 8 s (918 irreducible k-points) on 4 vCPUs, summing to 20 s.", "Together these used 17 vCPU-hours."]}}